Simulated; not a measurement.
{"material": "monolayer WSe₂ on Re(0001)", "family": "contacts to monolayer semiconductors", "design": {"channel": "WSe2", "contact": "Re", "face": null}, "system": "monolayer WSe₂ on Re(0001)", "channel": "WSe₂", "contact": "Re", "contact_structure": "hcp", "contact_face": "(0001)", "method": "One unstrained sheet on a slab of the contact, relaxed in r²SCAN+rVV10 by our DFT code, with 0.1 eV of Gaussian smearing, from a structure that the learned potential PET-MAD had chosen and relaxed. The free sheet's HSE06 band edges, with spin–orbit shifts from r²SCAN in VASP, are placed by the electrostatic potential at the sheet's innermost atoms. The values are the cells' weighted mean.", "check_against_measurements": {"summary": "Against published spectra of 18 monolayers on clean conductors (such as those of Bruix et al.), hole barriers were 0.20 eV off (root mean square, and 0.64 at worst), and the change from one channel to another 0.13 eV off, while three monolayer transistors' electron barriers (Xing et al. and Liu et al.) were 0.16 to 0.63 eV under the calculated ones. The change from one contact to another is much less sure: in those spectra it was 0.23 eV off, no better than predicting no change (0.20), and in devices, mostly of thicker flakes that were calculated as one sheet, it was 0.34 eV off against 0.42, a gain that rests on one laboratory's series, with only 5 of 14 large calculated changes measured at half their size or more. One more measured contact gave no result, as its relaxation didn't settle. A later comparison, with one spectrum each of MoSSe, WSSe, PtTe₂, phosphorene, arsenene and PbI₂ (such as that of Sakano et al.), was worse: their hole barriers were 0.38 eV off (0.73 for phosphorene), and a change of channel 0.41 eV, against 0.73 for predicting none. Beyond those, only the dichalcogenides of Mo and W, PtSe₂, InSe and GaSe were compared. The other properties, the metallic compounds and most of the other contacts weren't.", "properties": {"electron barrier": {"bar": "missed, with an error of 0.23 eV in a change of contact in spectra, against 0.20 for predicting no change, though it met the bar in devices and, over all the spectra, for a change of channel", "least_change_taken_as_resolved": "0.45 eV"}, "hole barrier": {"bar": "missed, with an error of 0.23 eV in a change of contact in spectra, against 0.20 for predicting no change, though it met the bar in devices and, over all the spectra, for a change of channel", "least_change_taken_as_resolved": "0.45 eV"}}, "failed": {"a barrier's change between two contacts, against spectra": "an error in a change of 0.23 eV, against a bar of 0.40 and 0.20 for predicting no change, though it beat that against devices"}}, "limits": "This is an ideal, clean and static contact to an undoped sheet, unlike a metal that is evaporated straight onto one. The free sheet's edges are moved rigidly, which leaves out the contact's screening of the gap and the mixing of their states. Barriers read from transistors can be far lower. Only Fe, Co and Ni have spin, and no charge density wave is looked for. The sheet can shift one thin slab's work function by up to about 0.3 eV.", "caution": "Some of these results are doubtful; see the notes after them.", "definitions": "The electron barrier is the sheet's conduction edge less the Fermi level, and the hole barrier the Fermi level less its valence edge. The spacing is between the two facing planes of atoms. The work of separation parts the two without letting either relax.", "free_sheet": {"lattice_A": [3.299, 3.299], "ionisation_energy_eV": 5.229, "electron_affinity_eV": 3.48}, "values": {"electron_barrier_eV": 0.689, "hole_barrier_eV": 1.061, "work_function_of_slab_underside_eV": 5.077, "vacuum_level_change_on_adding_sheet_eV": -0.924, "rigid_work_of_separation_J_per_m2": 1.146, "spacing_between_outer_planes_A": 2.583}, "cells": [{"contact_thickness": "4 planes", "contact_strains": [-0.0025, -0.0025], "area_A2": 84.82, "weight": 0.5, "values": {"electron_barrier_eV": 0.671, "hole_barrier_eV": 1.079, "work_function_of_slab_underside_eV": 5.092, "vacuum_level_change_on_adding_sheet_eV": -0.96, "rigid_work_of_separation_J_per_m2": 1.161, "spacing_between_outer_planes_A": 2.58}, "largest_force_eV_per_A": 0.037, "structure_from_learned_potential": {"cell_A": [[9.896, 0.0, 0.0], [-4.948, 8.57, 0.0], [0.0, 0.0, 26.553]], "symbols": ["W", "Se", "Se", "W", "Se", "Se", "W", "Se", "Se", "W", "Se", "Se", "W", "Se", "Se", "W", "Se", "Se", "W", "Se", "Se", "W", "Se", "Se", "W", "Se", "Se", "Re", "Re", "Re", "Re", "Re", "Re", "Re", "Re", "Re", "Re", "Re", "Re", "Re", "Re", "Re", "Re", "Re", "Re", "Re", "Re", "Re", "Re", "Re", "Re", "Re", "Re", "Re", "Re", "Re", "Re", "Re", "Re", "Re", "Re", "Re", "Re", "Re", "Re", "Re", "Re", "Re", "Re", "Re", "Re", "Re", "Re", "Re", "Re", "Re", "Re", "Re", "Re"], "positions_A": [[3.446, 5.209, 17.839], [3.429, 7.117, 19.504], [3.441, 7.104, 16.146], [1.763, 8.066, 17.837], [1.768, 9.966, 19.505], [1.747, 9.96, 16.149], [0.105, 10.904, 17.84], [0.122, 12.797, 19.526], [0.191, 12.792, 16.173], [6.739, 5.186, 17.886], [6.691, 7.104, 19.55], [6.732, 7.056, 16.206], [5.074, 8.065, 17.835], [5.067, 9.978, 19.504], [5.072, 10.003, 16.147], [3.422, 10.933, 17.837], [3.444, 12.811, 19.551], [3.466, 12.87, 16.208], [10.03, 5.244, 17.887], [10.022, 7.145, 19.553], [9.96, 7.134, 16.208], [8.335, 8.062, 17.887], [8.34, 9.987, 19.527], [8.302, 9.93, 16.174], [6.71, 10.951, 17.84], [6.748, 12.847, 19.526], [6.717, 12.909, 16.174], [0.014, 0.027, 13.516], [2.717, 0.695, 13.584], [0.73, 2.619, 13.529], [-1.203, 4.591, 13.626], [-3.035, 6.654, 13.625], [5.352, 1.297, 13.527], [3.424, 3.293, 13.494], [1.527, 5.205, 13.587], [-0.333, 7.209, 13.626], [7.956, 1.971, 13.518], [6.03, 3.981, 13.586], [4.189, 5.96, 13.526], [2.303, 7.878, 13.519], [-0.381, 1.538, 11.428], [2.284, 2.198, 11.428], [0.381, 4.175, 11.428], [-1.522, 6.153, 11.428], [-3.426, 8.131, 11.428], [4.948, 2.857, 11.428], [3.045, 4.835, 11.428], [1.142, 6.812, 11.428], [4.187, 0.22, 11.428], [7.612, 3.516, 11.428], [5.709, 5.494, 11.428], [3.806, 7.472, 11.428], [6.851, 0.879, 11.428], [0.0, 0.0, 9.125], [2.664, 0.659, 9.125], [0.761, 2.637, 9.125], [-1.142, 4.615, 9.125], [-3.045, 6.593, 9.125], [5.329, 1.318, 9.125], [3.426, 3.296, 9.125], [1.522, 5.274, 9.125], [-0.381, 7.252, 9.125], [7.993, 1.978, 9.125], [6.09, 3.956, 9.125], [4.187, 5.933, 9.125], [2.284, 7.911, 9.125], [-0.381, 1.538, 7.0], [2.284, 2.198, 7.0], [0.381, 4.175, 7.0], [-1.522, 6.153, 7.0], [-3.426, 8.131, 7.0], [4.948, 2.857, 7.0], [3.045, 4.835, 7.0], [1.142, 6.812, 7.0], [4.187, 0.22, 7.0], [7.612, 3.516, 7.0], [5.709, 5.494, 7.0], [3.806, 7.472, 7.0], [6.851, 0.879, 7.0]]}, "structure_after_dft": {"cell_A": [[9.896, 0.0, 0.0], [-4.948, 8.57, 0.0], [0.0, 0.0, 26.553]], "symbols": ["W", "Se", "Se", "W", "Se", "Se", "W", "Se", "Se", "W", "Se", "Se", "W", "Se", "Se", "W", "Se", "Se", "W", "Se", "Se", "W", "Se", "Se", "W", "Se", "Se", "Re", "Re", "Re", "Re", "Re", "Re", "Re", "Re", "Re", "Re", "Re", "Re", "Re", "Re", "Re", "Re", "Re", "Re", "Re", "Re", "Re", "Re", "Re", "Re", "Re", "Re", "Re", "Re", "Re", "Re", "Re", "Re", "Re", "Re", "Re", "Re", "Re", "Re", "Re", "Re", "Re", "Re", "Re", "Re", "Re", "Re", "Re", "Re", "Re", "Re", "Re", "Re"], "positions_A": [[3.447, 5.209, 17.812], [3.427, 7.127, 19.449], [3.434, 7.094, 16.096], [1.762, 8.071, 17.79], [1.773, 9.974, 19.452], [1.736, 9.98, 16.098], [0.102, 10.915, 17.814], [0.12, 12.806, 19.493], [0.19, 12.799, 16.126], [6.736, 5.194, 17.859], [6.686, 7.117, 19.503], [6.742, 7.06, 16.165], [5.079, 8.071, 17.785], [5.067, 9.981, 19.45], [5.092, 10.015, 16.096], [3.423, 10.941, 17.789], [3.443, 12.81, 19.506], [3.465, 12.883, 16.167], [10.032, 5.243, 17.861], [10.029, 7.154, 19.506], [9.956, 7.133, 16.168], [8.343, 8.072, 17.86], [8.345, 9.997, 19.494], [8.307, 9.94, 16.126], [6.719, 10.959, 17.813], [6.751, 12.85, 19.493], [6.719, 12.913, 16.128], [0.01, 0.043, 13.522], [2.71, 0.696, 13.565], [0.718, 2.622, 13.537], [-1.193, 4.595, 13.591], [-3.038, 6.65, 13.59], [5.362, 1.29, 13.536], [3.426, 3.296, 13.511], [1.53, 5.216, 13.567], [-0.335, 7.22, 13.591], [7.949, 1.964, 13.524], [6.037, 3.979, 13.566], [4.197, 5.974, 13.534], [2.319, 7.878, 13.525], [-0.381, 1.538, 11.464], [2.284, 2.198, 11.464], [0.381, 4.175, 11.464], [-1.522, 6.153, 11.464], [-3.426, 8.131, 11.464], [4.948, 2.857, 11.464], [3.045, 4.835, 11.464], [1.142, 6.812, 11.464], [4.187, 0.22, 11.464], [7.612, 3.516, 11.464], [5.709, 5.494, 11.464], [3.806, 7.472, 11.464], [6.851, 0.879, 11.464], [0.0, 0.0, 9.127], [2.664, 0.659, 9.127], [0.761, 2.637, 9.127], [-1.142, 4.615, 9.127], [-3.045, 6.593, 9.127], [5.329, 1.318, 9.127], [3.426, 3.296, 9.127], [1.522, 5.274, 9.127], [-0.381, 7.252, 9.127], [7.993, 1.978, 9.127], [6.09, 3.956, 9.127], [4.187, 5.933, 9.127], [2.284, 7.911, 9.127], [-0.381, 1.538, 7.04], [2.284, 2.198, 7.04], [0.381, 4.175, 7.04], [-1.522, 6.153, 7.04], [-3.426, 8.131, 7.04], [4.948, 2.857, 7.04], [3.045, 4.835, 7.04], [1.142, 6.812, 7.04], [4.187, 0.22, 7.04], [7.612, 3.516, 7.04], [5.709, 5.494, 7.04], [3.806, 7.472, 7.04], [6.851, 0.879, 7.04]]}}, {"contact_thickness": "5 planes", "contact_strains": [-0.0025, -0.0025], "area_A2": 84.82, "weight": 0.5, "values": {"electron_barrier_eV": 0.707, "hole_barrier_eV": 1.042, "work_function_of_slab_underside_eV": 5.063, "vacuum_level_change_on_adding_sheet_eV": -0.888, "rigid_work_of_separation_J_per_m2": 1.131, "spacing_between_outer_planes_A": 2.587}, "largest_force_eV_per_A": 0.015, "structure_from_learned_potential": {"cell_A": [[9.896, 0.0, 0.0], [-4.948, 8.57, 0.0], [0.0, 0.0, 28.802]], "symbols": ["W", "Se", "Se", "W", "Se", "Se", "W", "Se", "Se", "W", "Se", "Se", "W", "Se", "Se", "W", "Se", "Se", "W", "Se", "Se", "W", "Se", "Se", "W", "Se", "Se", "Re", "Re", "Re", "Re", "Re", "Re", "Re", "Re", "Re", "Re", "Re", "Re", "Re", "Re", "Re", "Re", "Re", "Re", "Re", "Re", "Re", "Re", "Re", "Re", "Re", "Re", "Re", "Re", "Re", "Re", "Re", "Re", "Re", "Re", "Re", "Re", "Re", "Re", "Re", "Re", "Re", "Re", "Re", "Re", "Re", "Re", "Re", "Re", "Re", "Re", "Re", "Re", "Re", "Re", "Re", "Re", "Re", "Re", "Re", "Re", "Re", "Re", "Re", "Re", "Re"], "positions_A": [[0.382, 0.385, 20.089], [0.403, 2.264, 21.802], [0.426, 2.322, 18.458], [-1.249, 3.208, 20.136], [-1.297, 5.126, 21.8], [-1.257, 5.078, 18.456], [-2.914, 6.086, 20.086], [-2.921, 7.999, 21.756], [-2.916, 8.024, 18.4], [3.67, 0.402, 20.092], [3.706, 2.299, 21.778], [3.675, 2.36, 18.425], [2.039, 3.267, 20.137], [2.033, 5.168, 21.802], [1.97, 5.157, 18.457], [0.347, 6.085, 20.137], [0.352, 8.009, 21.779], [0.315, 7.954, 18.426], [6.962, 0.356, 20.092], [6.978, 2.25, 21.777], [7.045, 2.244, 18.425], [5.352, 3.231, 20.089], [5.336, 5.139, 21.755], [5.348, 5.125, 18.397], [3.671, 6.089, 20.088], [3.676, 7.988, 21.757], [3.657, 7.984, 18.401], [-0.038, -0.007, 15.764], [2.634, 0.641, 15.775], [0.7, 2.613, 15.871], [-1.132, 4.677, 15.87], [-3.032, 6.62, 15.761], [5.326, 1.316, 15.741], [3.429, 3.227, 15.832], [1.57, 5.232, 15.871], [-0.329, 7.287, 15.828], [7.933, 2.003, 15.831], [6.091, 3.982, 15.772], [4.205, 5.9, 15.764], [2.306, 7.891, 15.772], [-0.381, 1.538, 13.668], [2.284, 2.198, 13.668], [0.381, 4.175, 13.668], [-1.522, 6.153, 13.668], [-3.426, 8.131, 13.668], [4.948, 2.857, 13.668], [3.045, 4.835, 13.668], [1.142, 6.812, 13.668], [4.187, 0.22, 13.668], [7.612, 3.516, 13.668], [5.709, 5.494, 13.668], [3.806, 7.472, 13.668], [6.851, 0.879, 13.668], [0.0, 0.0, 11.401], [2.664, 0.659, 11.401], [0.761, 2.637, 11.401], [-1.142, 4.615, 11.401], [-3.045, 6.593, 11.401], [5.329, 1.318, 11.401], [3.426, 3.296, 11.401], [1.522, 5.274, 11.401], [-0.381, 7.252, 11.401], [7.993, 1.978, 11.401], [6.09, 3.956, 11.401], [4.187, 5.933, 11.401], [2.284, 7.911, 11.401], [-0.381, 1.538, 9.129], [2.284, 2.198, 9.129], [0.381, 4.175, 9.129], [-1.522, 6.153, 9.129], [-3.426, 8.131, 9.129], [4.948, 2.857, 9.129], [3.045, 4.835, 9.129], [1.142, 6.812, 9.129], [4.187, 0.22, 9.129], [7.612, 3.516, 9.129], [5.709, 5.494, 9.129], [3.806, 7.472, 9.129], [6.851, 0.879, 9.129], [0.0, 0.0, 7.0], [2.664, 0.659, 7.0], [0.761, 2.637, 7.0], [-1.142, 4.615, 7.0], [-3.045, 6.593, 7.0], [5.329, 1.318, 7.0], [3.426, 3.296, 7.0], [1.522, 5.274, 7.0], [-0.381, 7.252, 7.0], [7.993, 1.978, 7.0], [6.09, 3.956, 7.0], [4.187, 5.933, 7.0], [2.284, 7.911, 7.0]]}, "structure_after_dft": {"cell_A": [[9.896, 0.0, 0.0], [-4.948, 8.57, 0.0], [0.0, 0.0, 28.802]], "symbols": ["W", "Se", "Se", "W", "Se", "Se", "W", "Se", "Se", "W", "Se", "Se", "W", "Se", "Se", "W", "Se", "Se", "W", "Se", "Se", "W", "Se", "Se", "W", "Se", "Se", "Re", "Re", "Re", "Re", "Re", "Re", "Re", "Re", "Re", "Re", "Re", "Re", "Re", "Re", "Re", "Re", "Re", "Re", "Re", "Re", "Re", "Re", "Re", "Re", "Re", "Re", "Re", "Re", "Re", "Re", "Re", "Re", "Re", "Re", "Re", "Re", "Re", "Re", "Re", "Re", "Re", "Re", "Re", "Re", "Re", "Re", "Re", "Re", "Re", "Re", "Re", "Re", "Re", "Re", "Re", "Re", "Re", "Re", "Re", "Re", "Re", "Re", "Re", "Re", "Re"], "positions_A": [[0.382, 0.395, 20.047], [0.405, 2.264, 21.763], [0.426, 2.337, 18.422], [-1.25, 3.215, 20.116], [-1.302, 5.139, 21.758], [-1.245, 5.082, 18.42], [-2.907, 6.096, 20.041], [-2.92, 8.007, 21.706], [-2.898, 8.043, 18.354], [3.678, 0.414, 20.067], [3.714, 2.305, 21.747], [3.678, 2.371, 18.382], [2.044, 3.267, 20.118], [2.041, 5.178, 21.762], [1.967, 5.156, 18.422], [0.354, 6.096, 20.116], [0.356, 8.021, 21.747], [0.315, 7.96, 18.38], [6.958, 0.365, 20.067], [6.977, 2.255, 21.746], [7.052, 2.249, 18.38], [5.359, 3.232, 20.065], [5.338, 5.149, 21.704], [5.347, 5.118, 18.353], [3.672, 6.092, 20.046], [3.68, 7.996, 21.708], [3.646, 8.0, 18.356], [-0.053, -0.019, 15.766], [2.613, 0.642, 15.783], [0.7, 2.611, 15.845], [-1.134, 4.684, 15.845], [-3.036, 6.643, 15.762], [5.329, 1.318, 15.748], [3.438, 3.229, 15.823], [1.578, 5.236, 15.845], [-0.33, 7.297, 15.82], [7.931, 2.002, 15.821], [6.103, 4.004, 15.779], [4.23, 5.896, 15.766], [2.321, 7.877, 15.78], [-0.381, 1.538, 13.682], [2.284, 2.198, 13.682], [0.381, 4.175, 13.682], [-1.522, 6.153, 13.682], [-3.426, 8.131, 13.682], [4.948, 2.857, 13.682], [3.045, 4.835, 13.682], [1.142, 6.812, 13.682], [4.187, 0.22, 13.682], [7.612, 3.516, 13.682], [5.709, 5.494, 13.682], [3.806, 7.472, 13.682], [6.851, 0.879, 13.682], [0.0, 0.0, 11.411], [2.664, 0.659, 11.411], [0.761, 2.637, 11.411], [-1.142, 4.615, 11.411], [-3.045, 6.593, 11.411], [5.329, 1.318, 11.411], [3.426, 3.296, 11.411], [1.522, 5.274, 11.411], [-0.381, 7.252, 11.411], [7.993, 1.978, 11.411], [6.09, 3.956, 11.411], [4.187, 5.933, 11.411], [2.284, 7.911, 11.411], [-0.381, 1.538, 9.153], [2.284, 2.198, 9.153], [0.381, 4.175, 9.153], [-1.522, 6.153, 9.153], [-3.426, 8.131, 9.153], [4.948, 2.857, 9.153], [3.045, 4.835, 9.153], [1.142, 6.812, 9.153], [4.187, 0.22, 9.153], [7.612, 3.516, 9.153], [5.709, 5.494, 9.153], [3.806, 7.472, 9.153], [6.851, 0.879, 9.153], [0.0, 0.0, 7.031], [2.664, 0.659, 7.031], [0.761, 2.637, 7.031], [-1.142, 4.615, 7.031], [-3.045, 6.593, 7.031], [5.329, 1.318, 7.031], [3.426, 3.296, 7.031], [1.522, 5.274, 7.031], [-0.381, 7.252, 7.031], [7.993, 1.978, 7.031], [6.09, 3.956, 7.031], [4.187, 5.933, 7.031], [2.284, 7.911, 7.031]]}}], "notes_on_the_results": {"notes": ["the sheet is chemically bound, by over 1 J/m², so mixed states may lie in its gap, and the barriers only say where the free sheet's edges would lie"]}, "run_times": ["starting structure from the learned potential PET-MAD, 2 runs (79 to 92 atoms): 72 s each on 16 vCPUs (AMD EPYC).", "r²SCAN+rVV10 relaxation in our DFT code, 2 runs (79 to 92 atoms): 261 to 397 s each on 16 vCPUs (AMD EPYC).", "r²SCAN+rVV10 single point in our DFT code, 2 runs (79 to 92 atoms): 180 to 219 s each on 60 vCPUs (AMD EPYC).", "r²SCAN+rVV10 single points on the whole and its two parts in our DFT code, 2 runs (79 to 92 atoms): 125 to 193 s each on 16 vCPUs (AMD EPYC)."]}